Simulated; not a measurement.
{"series": "Permittivity and gap: anatase TiO₂ with n times 1 Lu for Ti and 1 interstitial H, in the lowest arrangement found, stress-free", "what_changes": "the share", "about": "These values are gathered from the members' own records, and the series may have further members that aren't given here. A pair of members is compared in the methods that have both. The methods disagree on it if two put it in opposite orders, each by more than any stated margin, and it's otherwise too close to tell if one is within that margin. Signs are counted likewise. A percentage is null where the mean size is within the margin. Agreement between methods doesn't show that they're right.", "quantities": [{"quantity": "1000 over the mean static permittivity", "methods_and_checks": [{"for": ["n = 0"], "about": "DFT in VASP at 0 K, in small ordered cells, from structures that the learned potential PET-MAD proposed. Each functional has its own relaxations. A ferroelectric cell's permittivity is that of one frozen domain. So a dopant or strain that makes it more polar can lower it here, and yet raise it at room temperature, by bringing the Curie point nearer. No such permittivity has a check against measurements. Of the checks against measurements that bear on such cells, r²SCAN+rVV10 passed 1 and missed 2, as the members' records say."}, {"for": ["n = 1 in 16 formula units, Ti₁₅LuHO₃₂", "n = 1 in 8 formula units, Ti₇LuHO₁₆"], "about": "DFT in VASP at 0 K, in small ordered cells, from structures that the learned potential PET-MAD proposed. Each functional has its own relaxations. A ferroelectric cell's permittivity is that of one frozen domain. So a dopant or strain that makes it more polar can lower it here, and yet raise it at room temperature, by bringing the Curie point nearer. No such permittivity has a check against measurements. Of the checks against measurements that bear on such cells, r²SCAN+rVV10 passed 1 and missed 3, as the members' records say. It missed the check of changes with doping and alloying. A doped cell is one arrangement in one shape of cell, either of which can decide the sign of a change."}], "members": [{"member": "n = 0", "r²SCAN+rVV10": 21.0, "PBEsol": 19.3, "LDA": 22.4}, {"member": "n = 1 in 16 formula units, Ti₁₅LuHO₃₂", "note": "Its own record lists a doubt.", "r²SCAN+rVV10": 20.8, "PBEsol": 19.8, "LDA": 20.8}, {"member": "n = 1 in 8 formula units, Ti₇LuHO₁₆", "note": "By formal charges, its ions' shifts give a polarisation in µC/cm² of 4.4 in r²SCAN+rVV10, 4.4 in PBEsol and 3.4 in the LDA. Its own record lists a doubt.", "r²SCAN+rVV10": 20.9, "PBEsol": 17.0, "LDA": 24.8}], "agreement": {"margin": 0.4, "all methods": {"on_each_member's_sign": {"agree": 3, "disagree": 0}, "on_each_pair's_order": {"agree": 0, "disagree": 3}}, "PBEsol against r²SCAN+rVV10": {"on_each_member's_sign": {"agree": 3, "disagree": 0}, "on_each_pair's_order": {"agree": 0, "disagree": 0, "too_close_to_tell": 3}, "mean_difference": -2.2, "mean_absolute_difference_as_percent_of_the_mean_size": 10.5, "mean_absolute_difference_in_changes_between_members_as_percent_of_their_mean_size": null}, "LDA against r²SCAN+rVV10": {"on_each_member's_sign": {"agree": 3, "disagree": 0}, "on_each_pair's_order": {"agree": 0, "disagree": 0, "too_close_to_tell": 3}, "mean_difference": 1.77, "mean_absolute_difference_as_percent_of_the_mean_size": 8.5, "mean_absolute_difference_in_changes_between_members_as_percent_of_their_mean_size": null}}}, {"quantity": "the permittivity between fields of ±1 MV/cm along the most polarisable axis", "methods_and_checks": [{"for": ["n = 0"], "about": "DFT in VASP at 0 K, in small ordered cells, from structures that the learned potential PET-MAD proposed. Each functional has its own relaxations. Of the checks against measurements that bear on such cells, r²SCAN+rVV10 passed none and missed 1, as the members' records say."}, {"for": ["n = 1 in 16 formula units, Ti₁₅LuHO₃₂", "n = 1 in 8 formula units, Ti₇LuHO₁₆"], "about": "DFT in VASP at 0 K, in small ordered cells, from structures that the learned potential PET-MAD proposed. Each functional has its own relaxations. Of the checks against measurements that bear on such cells, r²SCAN+rVV10 passed none and missed 1, as the members' records say. A doped cell is one arrangement in one shape of cell, either of which can decide the sign of a change."}], "members": [{"member": "n = 0", "r²SCAN+rVV10": 57.3, "PBEsol": 62.6, "LDA": 53.1}, {"member": "n = 1 in 16 formula units, Ti₁₅LuHO₃₂", "note": "The field switches it in r²SCAN+rVV10 and PBEsol. Its own record lists a doubt.", "r²SCAN+rVV10": 74.0, "PBEsol": 81.0, "LDA": 64.9}, {"member": "n = 1 in 8 formula units, Ti₇LuHO₁₆", "note": "Its own record lists a doubt.", "r²SCAN+rVV10": 65.2, "PBEsol": 74.0, "LDA": 55.7}], "agreement": {"margin": 1.9, "all methods": {"on_each_member's_sign": {"agree": 3, "disagree": 0}, "on_each_pair's_order": {"agree": 3, "disagree": 0}}, "PBEsol against r²SCAN+rVV10": {"on_each_member's_sign": {"agree": 3, "disagree": 0}, "on_each_pair's_order": {"agree": 3, "disagree": 0}, "mean_difference": 7.03, "mean_absolute_difference_as_percent_of_the_mean_size": 10.7, "mean_absolute_difference_in_changes_between_members_as_percent_of_their_mean_size": 21.0}, "LDA against r²SCAN+rVV10": {"on_each_member's_sign": {"agree": 3, "disagree": 0}, "on_each_pair's_order": {"agree": 3, "disagree": 0}, "mean_difference": -7.6, "mean_absolute_difference_as_percent_of_the_mean_size": 11.6, "mean_absolute_difference_in_changes_between_members_as_percent_of_their_mean_size": 31.7}}}, {"quantity": "the gap, in eV", "methods_and_checks": [{"for": ["n = 0"], "about": "DFT in VASP at 0 K, in small ordered cells, from structures that the learned potential PET-MAD proposed. Each functional has its own relaxations, but for the hybrids and any G₀W₀, which are on the r²SCAN+rVV10 structures. Of the checks against measurements that bear on such cells, HSE06 passed 1 and missed none, as the members' records say."}, {"for": ["n = 1 in 16 formula units, Ti₁₅LuHO₃₂", "n = 1 in 8 formula units, Ti₇LuHO₁₆"], "about": "DFT in VASP at 0 K, in small ordered cells, from structures that the learned potential PET-MAD proposed. Each functional has its own relaxations, but for the hybrids and any G₀W₀, which are on the r²SCAN+rVV10 structures. Of the checks against measurements that bear on such cells, HSE06 passed 1 and missed none, as the members' records say. A doped cell is one arrangement in one shape of cell, either of which can decide the sign of a change."}], "members": [{"member": "n = 0", "r²SCAN+rVV10": 2.55, "PBEsol": 2.14, "LDA": 2.11, "HSE06": 3.69, "dielectric-dependent hybrid": 3.5, "G₀W₀": 3.91}, {"member": "n = 1 in 16 formula units, Ti₁₅LuHO₃₂", "note": "Its own record lists a doubt.", "r²SCAN+rVV10": 2.58, "PBEsol": 2.19, "LDA": 2.17, "HSE06": 3.73, "dielectric-dependent hybrid": 3.62}, {"member": "n = 1 in 8 formula units, Ti₇LuHO₁₆", "note": "Its own record lists a doubt.", "r²SCAN+rVV10": 2.58, "PBEsol": 2.17, "LDA": 2.16, "HSE06": 3.74, "dielectric-dependent hybrid": 3.71}], "agreement": {"margin": 0.02, "all methods": {"on_each_member's_sign": {"agree": 3, "disagree": 0}, "on_each_pair's_order": {"agree": 2, "disagree": 0, "too_close_to_tell": 1}}, "PBEsol against r²SCAN+rVV10": {"on_each_member's_sign": {"agree": 3, "disagree": 0}, "on_each_pair's_order": {"agree": 2, "disagree": 0, "too_close_to_tell": 1}, "mean_difference": -0.403, "mean_absolute_difference_as_percent_of_the_mean_size": 15.7, "mean_absolute_difference_in_changes_between_members_as_percent_of_their_mean_size": 66.7}, "LDA against r²SCAN+rVV10": {"on_each_member's_sign": {"agree": 3, "disagree": 0}, "on_each_pair's_order": {"agree": 2, "disagree": 0, "too_close_to_tell": 1}, "mean_difference": -0.423, "mean_absolute_difference_as_percent_of_the_mean_size": 16.5, "mean_absolute_difference_in_changes_between_members_as_percent_of_their_mean_size": 100.0}, "HSE06 against r²SCAN+rVV10": {"on_each_member's_sign": {"agree": 3, "disagree": 0}, "on_each_pair's_order": {"agree": 2, "disagree": 0, "too_close_to_tell": 1}, "mean_difference": 1.15, "mean_absolute_difference_as_percent_of_the_mean_size": 44.7, "mean_absolute_difference_in_changes_between_members_as_percent_of_their_mean_size": 66.7}, "dielectric-dependent hybrid against r²SCAN+rVV10": {"on_each_member's_sign": {"agree": 3, "disagree": 0}, "on_each_pair's_order": {"agree": 2, "disagree": 0, "too_close_to_tell": 1}, "mean_difference": 1.04, "mean_absolute_difference_as_percent_of_the_mean_size": 40.5, "mean_absolute_difference_in_changes_between_members_as_percent_of_their_mean_size": 600.0}}}]}